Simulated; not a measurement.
{"formula": "Ag2WO4", "space_group": "Pnnm", "property": "the optical frequencies, with the atoms that move in each", "method": {"name": "lattice dynamics at Γ, starting from the crystal as relaxed in HSEsol", "program": "our DFT code", "run_in": "HSEsol", "as_run": ["Our DFT code calculated the vibrations at Γ by perturbation theory in HSEsol, for the relaxed crystal. The force constants come from a coarser k-mesh than usual, and are corrected by the change that r²SCAN shows between the two."], "in_general": "The harmonic frequencies at the zone centre of the primitive cell are calculated in the ground state's own method and magnetic order, for a metal or an insulator. They leave out the longitudinal shift, anharmonicity and the rest of the zone, so they can't show that a crystal is stable. Against 15 or more crystals' measurements, r²SCAN's and HSE06's highest frequency was typically 2 or 3% off, more if soft. Our DFT code gives the force constants, or VASP the forces on displaced atoms, from which our own scripts take them. The scripts impose the crystal's symmetry and the acoustic sum rule, and find the modes."}, "notes": ["Our DFT code calculated the vibrations at Γ by perturbation theory in HSEsol, for the relaxed crystal. The force constants come from a coarser k-mesh than usual, and are corrected by the change that r²SCAN shows between the two."], "caution": "Some of these results are doubtful; see the notes after them.", "values": {"lowest_optical_vibration_at_Γ_in_cm⁻¹": -33, "highest_vibration_at_Γ_without_the_longitudinal_shift_in_cm⁻¹": 938}, "structure": {"cell": {"a": 5.969, "b": 10.216, "c": 12.423}, "sites": [["Ag", "2a", 0, 0, 0], ["Ag", "2c", 0, 0.5, 0], ["Ag", "4e", 0, 0, 0.2988], ["Ag", "8h", 0.0088, 0.2477, 0.1629], ["W", "4f", 0, 0.5, 0.3595], ["W", "4g", 0.4933, 0.7321, 0], ["O", "4g", 0.2788, 0.3792, 0], ["O", "4g", 0.3401, 0.915, 0], ["O", "8h", 0.1744, 0.1777, 0.39], ["O", "8h", 0.1755, 0.6481, 0.3933], ["O", "8h", 0.1895, 0.4217, 0.2713]], "relaxed_in": "HSEsol", "starting_structure": "a calculated one from the Materials Project"}, "notes_on_the_results": {"notes": ["Optical vibrations at Γ in cm⁻¹, each with the element that has the largest share of its kinetic energy: 33i (39% Ag), 17i (40% Ag), 14 (46% Ag), 26 (62% Ag), 28 (45% Ag), 31 (69% Ag), 31 (84% Ag), 33 (85% Ag), 37 (70% Ag), 38 (95% Ag), 39 (88% Ag), 39 (89% Ag), 40 (95% Ag), 43 (99% Ag), 45 (90% Ag), 45 (94% Ag), 47 (87% Ag), 48 (100% Ag), 48 (66% Ag), 48 (93% Ag), 49 (93% Ag), 49 (97% Ag), 50 (80% Ag), 52 (94% Ag), 52 (51% Ag), 53 (74% Ag), 53 (75% Ag), 56 (99% Ag), 57 (93% Ag), 57 (88% Ag), 58 (86% Ag), 59 (83% Ag), 64 (46% Ag), 65 (80% Ag), 66 (51% Ag), 68 (65% Ag), 69 (79% Ag), 77 (77% Ag), 77 (75% Ag), 80 (61% W), 81 (90% Ag), 83 (70% Ag), 84 (90% Ag), 96 (73% Ag), 98 (77% Ag), 110 (89% Ag), 114 (85% Ag), 116 (66% Ag), 120 (64% O), 120 (69% W), 121 (72% Ag), 122 (58% W), 123 (69% W), 123 (58% W), 123 (49% W), 125 (72% Ag), 127 (60% Ag), 129 (41% Ag), 136 (44% Ag), 146 (50% Ag), 149 (63% O), 153 (50% Ag), 155 (54% Ag), 159 (78% O), 164 (62% O), 165 (76% O), 166 (75% O), 181 (43% Ag), 182 (51% Ag), 191 (48% O), 192 (45% W), 194 (74% W), 195 (72% O), 196 (70% W), 199 (49% W), 203 (75% O), 203 (59% O), 204 (45% W), 206 (90% O), 207 (81% O), 209 (91% O), 221 (79% O), 222 (83% O), 225 (76% O), 228 (88% O), 238 (53% Ag), 239 (48% Ag), 256 (97% O), 265 (95% O), 271 (92% O), 275 (93% O), 292 (81% O), 301 (85% O), 304 (93% O), 309 (96% O), 313 (86% O), 315 (99% O), 317 (95% O), 324 (88% O), 326 (89% O), 330 (90% O), 338 (88% O), 339 (95% O), 344 (94% O), 345 (90% O), 347 (89% O), 348 (95% O), 354 (95% O), 355 (94% O), 358 (89% O), 367 (93% O), 367 (94% O), 377 (99% O), 382 (92% O), 386 (93% O), 390 (93% O), 395 (94% O), 404 (94% O), 405 (98% O), 406 (93% O), 409 (95% O), 409 (93% O), 416 (94% O), 440 (98% O), 451 (96% O), 451 (96% O), 455 (96% O), 488 (99% O), 489 (99% O), 491 (100% O), 492 (100% O), 525 (99% O), 526 (99% O), 585 (95% O), 590 (97% O), 590 (95% O), 606 (97% O), 613 (94% O), 617 (94% O), 659 (96% O), 664 (94% O), 689 (96% O), 691 (95% O), 696 (95% O), 727 (95% O), 767 (91% O), 768 (91% O), 779 (92% O), 800 (91% O), 809 (91% O), 812 (92% O), 813 (91% O), 816 (92% O), 819 (92% O), 829 (90% O), 831 (91% O), 831 (91% O), 899 (98% O), 906 (98% O), 906 (97% O), 915 (97% O), 937 (97% O), 937 (97% O), 938 (97% O), 938 (97% O). In a polar crystal these are the transverse frequencies.", "An imaginary frequency means that in HSEsol the crystal would distort along that vibration. Moving the atoms along the vibration at 33i cm⁻¹ would lower the space group to P2_1/c.", "By site, the lowest vibration's kinetic energy is 29% Ag3, 16% W2, 14% O5, 13% W1 and 12% O3.", "With an imaginary vibration, no element's frequency in step with its copies is given, nor the root mean square of all."], "on_the_method": {"caveats": ["An imaginary frequency means that in HSEsol the crystal would distort along that vibration."]}}, "run_times": {"this_calculation": ["Our DFT code, HSEsol DFPT Γ-point phonons with their ground state (56 atoms, 6 k-points): 2.9 h on 32 vCPUs (AMD EPYC).", "Our DFT code, r²SCAN DFPT Γ-point phonons with their ground state, 2 runs (56 atoms): 6.4 min (6 k-points) and 7.5 min (24 k-points) on 16 vCPUs.", "Together these used 95 vCPU-hours."]}}